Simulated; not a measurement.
{"formula": "C9H14ClNO4S2", "space_group": "P-1", "property": "band gap", "method": {"name": "HSE06, without phonons or spin–orbit coupling, but for the values that name the coupling", "program": "dft", "known_error": "In our tests on crystals of molecules or rare-gas atoms, HSE06's gap was 2 to 4.6 eV narrower than our G₀W₀'s and 3.8 narrower than one measured band gap, though 0.3 above one edge of absorption."}, "notes": ["Coordinates of k are in the reciprocal axes of the conventional cell."], "values": {"band_gap_eV": 4.77, "gap_type": "indirect", "valence_top_at": "zone-boundary point k = (0, 0.5, 0.5)", "conduction_bottom_at": "zone-boundary point k = (0.5, 0, −0.5)", "least_direct_gap_eV": 4.85, "least_direct_gap_at": "zone-boundary point k = (0, 0.5, 0.5)", "band_gap_with_spin_orbit_eV": 4.77}, "structure": {"cell": {"a": 5.873, "b": 9.291, "c": 11.677, "alpha": 70.92, "beta": 90.66, "gamma": 80.34}, "sites": [["C", "2i", 0.0041, 0.2485, 0.3645], ["C", "2i", 0.0478, 0.3732, 0.4117], ["C", "2i", 0.0823, 0.9888, 0.7223], ["C", "2i", 0.1059, 0.0843, 0.2413], ["C", "2i", 0.1481, 0.2008, 0.2841], ["C", "2i", 0.162, 0.6231, 0.0405], ["C", "2i", 0.1836, 0.8268, 0.6007], ["C", "2i", 0.2274, 0.9438, 0.6425], ["C", "2i", 0.4504, 0.448, 0.8132], ["H", "2i", 0.107, 0.538, 0.6017], ["H", "2i", 0.0639, 0.608, 0.1208], ["H", "2i", 0.0932, 0.3261, 0.5096], ["H", "2i", 0.0559, 0.7022, 0.9607], ["H", "2i", 0.176, 0.0122, 0.0926], ["H", "2i", 0.1872, 0.4286, 0.3673], ["H", "2i", 0.2305, 0.5128, 0.0283], ["H", "2i", 0.2951, 0.2568, 0.2539], ["H", "2i", 0.28, 0.4226, 0.7995], ["H", "2i", 0.3477, 0.1314, 0.1112], ["H", "2i", 0.3904, 0.9438, 0.2038], ["H", "2i", 0.3725, 1.0012, 0.6124], ["H", "2i", 0.4543, 0.5499, 0.2667], ["H", "2i", 0.4392, 0.5551, 0.8341], ["O", "2i", 0.0594, 0.7389, 0.2631], ["O", "2i", 0.1729, 0.0639, 0.9091], ["O", "2i", 0.354, 0.181, 0.7226], ["O", "2i", 0.4562, 0.2858, 0.0472], ["N", "2i", 0.262, 0.0392, 0.158], ["S", "2i", 0.1412, 0.1374, 0.777], ["S", "2i", 0.4005, 0.7115, 0.0616], ["Cl", "2i", 0.3694, 0.7746, 0.5011]], "relaxed_in": "r²SCAN+rVV10", "starting_structure": "a measured one from the Crystallography Open Database"}, "ground_state": {"method": "r²SCAN+rVV10", "program": "dft", "energy_above_hull_meV_per_atom": 210, "band_gap_eV": 3.79, "magnetic_order": "none"}, "notes_on_the_results": {"notes": ["Spin–orbit coupling doesn't change the gap in r²SCAN on this structure, and so is taken not to change HSE06's.", "The remaining notes are on the crystal's structure and ground state.", "Its volume ends 6% smaller than in the measured structure from which it began. The calculation leaves out thermal and zero-point expansion."]}, "run_times": {"this_property": ["HSE06 single point with band energies (62 atoms, 12 k-points, bands at 6 k-points): 34 s on 32 vCPUs (Intel Xeon).", "r²SCAN single point, 2 runs (62 atoms): 7 s (24 k-points) and 27 s (72 k-points) on 16 vCPUs.", "r²SCAN single point with band energies, 2 runs (62 atoms, 24 k-points): 40 s (bands at 81 k-points) and 42 s (bands at 46 k-points) on 16 vCPUs (Intel Xeon).", "r²SCAN+SOC single point with band energies (62 atoms, 24 k-points, with a search for the band edges over many further k-points): 41 s on 16 vCPUs (Intel Xeon).", "Together these used 60 vCPU-minutes.", "Of these, the runs added for a study of the band edges with spin–orbit coupling (methods run: r²SCAN, r²SCAN+SOC) used 42 vCPU-minutes.", "A calculation may also rest on runs that weren't added for it."]}}